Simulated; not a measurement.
{"reaction": "GeCp2 → GeCp + Cp", "what": "Loss of Cp from bis(cyclopentadienyl)germanium as a radical, in the gas", "ligands": {"Cp": "cyclopentadienyl"}, "about": "Each species is calculated as one uncharged molecule in vacuum, in its lowest form found, whatever its form in a real solid, liquid or vapour. Molecules are chosen to fill series, and some have never been made.", "series": ["Loss of Cp from MCp2 as a radical, in the gas", "Loss of X from GeX2 as a radical, in the gas"], "method": {"program": "The DFT code, in Gaussian basis sets, with all electrons and scalar relativity (X2C).", "structures": "Shapes, conformers and spins were searched with the learned potential OrbMol-v2. The lowest few of each spin were then relaxed in PBE0-D3(BJ), which also gave the harmonic vibrations. That used x2c-TZVPPall on C and H, and the energies' basis on other atoms.", "energies": "Single points on those structures, each with a search for lower electronic states, in x2c-TZVPPall (quadruple zeta from K on) with added diffuse functions, and with no counterpoise correction. Open shells are unrestricted, and so is a singlet where that lowers it. Each species has the spin that is lowest in ωB97M-V, which is the main method. ωB97M(2) is a double hybrid.", "CCSD(T)": "On restricted Hartree–Fock orbitals, in x2c-TZVPPall, plus MP2's change on going to x2c-QZVPPall with added diffuse functions. Hf to Hg instead have cc-pwCVTZ-PP and cc-pwCVQZ-PP, with core potentials. The valence is correlated, with any shells just under it, and the rest is frozen. It isn't extrapolated to a complete basis.", "thermal_terms": "An ideal gas at 1 bar, of rigid rotors with PBE0-D3(BJ)'s unscaled harmonic vibrations. The entropy of modes under about 100 cm⁻¹ is damped by Grimme's formula. Only one conformer counts, so entropies and free energies of floppy molecules are rough. All the methods share these terms, and the spin–orbit shift.", "charges_and_bond_orders": "Intrinsic charges and spin populations come from the DFT code's own form of intrinsic atomic orbitals, and bond orders are Wiberg–Mayer indices in similar orbitals.", "spin_orbit_coupling": "Only degenerate radicals' first-order lowering is counted, from their PBE0 orbitals, or for a free atom from the DFT code's built-in PBE atom."}, "check_against_measurements": "This reaction counts as unchecked, as the check had too few cases like it. On 36 measured main-group bond enthalpies (nearly all to H, halogens or alkyls, and none of them to Ga or In), ωB97M-V is off by a mean of 10 kJ/mol (3.1%), and passes the marks that were set beforehand.", "check_of_the_search": "Of 139 random reactions that were searched again, with 2.5 times the effort and other random starts, 0 of 263 species and 2 of 32 saddles came out over 4 kJ/mol lower. The largest fall in a barrier was 41 kJ/mol (13%). The reaction enthalpies moved by a mean of 0.1 kJ/mol (0.04%). That leaves out 1 whose repeat hadn't ended.", "products_less_reactants": {"enthalpy_at_298_K_kJ_per_mol": {"ωB97M-V": 271.7, "PBE0-D3(BJ)": 271.4, "r²SCAN-D4": 258.2, "ωB97M(2)": 286.0, "CCSD(T)": 275.9}, "agreement": "The 5 values agree on its sign. They span 28 kJ/mol, or 10% of ωB97M-V's.", "its_parts_kJ_per_mol": {"ωB97M-V electronic energy": 284.2, "spin–orbit shift": 0.0, "PBE0-D3(BJ) zero-point energy": -14.2, "heating to 298 K": 1.6}, "PBE0-D3(BJ)_entropy_at_298_K_J_per_mol_K": 186, "ωB97M-V_Gibbs_energy_at_1_bar_kJ_per_mol": {"298 K": 216, "500 K": 177, "700 K": 138}, "D3(BJ)_dispersion's_part_of_PBE0's_value_kJ_per_mol": 12.4}, "the_broken_bond_in_PBE0-D3(BJ)": {"ligand": "Cp", "binds": "by 2 of its 5 possible donor atoms", "distances_Å": {"Ge–C": [2.344, 2.404, 2.552, 2.649, 2.733]}, "sum_of_those_bonds'_orders": 1.06, "ligand's_intrinsic_charge_e": -0.3, "ligand's_Bader_charge_e": -0.45, "electronic_energy_to_part_the_unrelaxed_fragments_kJ_per_mol": 320, "their_relaxation_afterwards_kJ_per_mol": {"the rest": -18, "the ligand": -18}}, "ceilings_on_the_rate": {"method": "A rough ceiling, as no path was searched: the equilibrium constant, times the rate at which the two products would rejoin if every collision of hard spheres 5 Å across did so, and at most kT/h. A barrier to rejoining, a change of spin or the need to line up makes the real rate lower, perhaps by powers of ten. It's the forward rate alone, in the high-pressure limit, so a small molecule at a reactor's pressure can be far slower, and a surface far faster. The rates aren't checked against measurements, and an error of 10 kJ/mol changes one 8-fold at 300 °C. The methods share their entropies, whose error can be tenfold too, and isn't in the spread.", "200 °C": {"log10_of_the_rate_per_s": {"r²SCAN-D4": -8.8, "ωB97M(2)": -11.9, "CCSD(T)": -10.8}, "spread_across_methods_in_powers_of_ten": 3.1, "in_ωB97M-V": {"set_by": "the products' parting", "ΔH_kJ_per_mol": 271, "log10_of_the_prefactor_of_exp(−ΔH/RT)_per_s": 19.5}}, "300 °C": {"log10_of_the_rate_per_s": {"r²SCAN-D4": -3.9, "ωB97M(2)": -6.4, "CCSD(T)": -5.5}, "spread_across_methods_in_powers_of_ten": 2.5, "in_ωB97M-V": {"set_by": "the products' parting", "ΔH_kJ_per_mol": 270, "log10_of_the_prefactor_of_exp(−ΔH/RT)_per_s": 19.5}}, "400 °C": {"log10_of_the_rate_per_s": {"r²SCAN-D4": -0.4, "ωB97M(2)": -2.5, "CCSD(T)": -1.7}, "spread_across_methods_in_powers_of_ten": 2.2, "in_ωB97M-V": {"set_by": "the products' parting", "ΔH_kJ_per_mol": 269, "log10_of_the_prefactor_of_exp(−ΔH/RT)_per_s": 19.4}}}, "species": [{"species": "GeCp2", "name": "bis(cyclopentadienyl)germanium", "formula": "C10H10Ge", "spin": "singlet", "spins_tried": ["singlet", "triplet"], "starts_relaxed": {"by the learned potential": 38, "by DFT, until clearly higher": 4}, "in_PBE0-D3(BJ)": {"bonds_to_the_centre": [{"ligand": "Cp", "count": 2, "binds": "by 2 of its 5 possible donor atoms", "distances_Å": {"Ge–C": [2.344, 2.404, 2.552, 2.649, 2.733]}, "sum_of_those_bonds'_orders": 1.06, "ligand's_intrinsic_charge_e": -0.3}], "angles_degrees": {"Cp–Ge–Cp": [106]}, "centre's_charge_e": {"intrinsic": 0.59, "Bader": 0.9}, "dipole_moment_D": 0.1, "highest_filled_level_eV": -6.26, "orbital_gap_eV": 5.78, "zero_point_energy_kJ_per_mol": 436.9, "entropy_at_298_K_J_per_mol_K": 426, "strongest_harmonic_infrared_bands_[cm⁻¹,km/mol]": [[211, 74], [279, 134], [787, 250], [813, 258], [1038, 58]], "atoms_Å": "Ge 0.000 0.000 0.000; C 1.707 0.433 -1.847; C 2.603 0.317 -0.770; C 2.460 -0.960 -0.211; C 1.469 -1.654 -0.940; C 1.003 -0.790 -1.966; H 1.571 1.300 -2.476; H 3.254 1.097 -0.406; H 2.989 -1.342 0.649; H 1.148 -2.672 -0.775; H 0.279 -1.039 -2.727; C -2.282 0.165 -0.736; C -2.396 1.077 0.336; C -2.232 0.370 1.535; C -2.014 -0.984 1.224; C -2.050 -1.123 -0.185; H -2.390 0.394 -1.786; H -2.551 2.142 0.241; H -2.225 0.797 2.526; H -1.843 -1.782 1.930; H -1.966 -2.046 -0.738"}}, {"species": "GeCp", "name": "(cyclopentadienyl)germanium", "formula": "C5H5Ge", "spin": "doublet", "⟨S²⟩_in_ωB97M-V": 0.754, "spins_tried": ["doublet", "quartet"], "starts_relaxed": {"by the learned potential": 50, "by DFT, until clearly higher": 4}, "in_PBE0-D3(BJ)": {"bonds_to_the_centre": [{"ligand": "Cp", "count": 1, "binds": "by 3 of its 5 possible donor atoms", "distances_Å": {"Ge–C": [2.156, 2.372, 2.375, 2.841, 2.842]}, "sum_of_those_bonds'_orders": 1.53, "ligand's_intrinsic_charge_e": -0.17}], "centre's_charge_e": {"intrinsic": 0.18, "Bader": 0.39}, "centre's_intrinsic_spin_population": 0.9, "dipole_moment_D": 0.5, "highest_filled_level_eV": -4.08, "orbital_gap_eV": 2.58, "zero_point_energy_kJ_per_mol": 217.4, "entropy_at_298_K_J_per_mol_K": 326, "strongest_harmonic_infrared_bands_[cm⁻¹,km/mol]": [[322, 11], [768, 42], [798, 90], [1017, 11], [1040, 9]], "atoms_Å": "Ge 0.000 0.000 0.000; C 0.751 1.177 1.644; C 0.642 -0.092 2.285; C -0.698 -0.239 2.745; C -1.433 0.843 2.303; C -0.574 1.697 1.555; H 1.661 1.675 1.350; H 1.471 -0.744 2.516; H -1.084 -1.103 3.264; H -2.498 0.978 2.414; H -0.838 2.654 1.130"}}, {"species": "Cp", "name": "cyclopentadienyl radical", "formula": "C5H5", "smiles": "[CH]1C=CC=C1", "spin": "doublet", "⟨S²⟩_in_ωB97M-V": 0.767}], "run_times": ["search over shapes, conformers and spins, with the learned potential OrbMol-v2, 3 runs (10 to 21 atoms): 20 to 131 s each on 4 vCPUs (AMD EPYC).", "PBE0-D3(BJ) relaxations and vibrations, in the DFT code (21 atoms): 520 s on 8 vCPUs (AMD EPYC).", "single points in four functionals, with PBE0's charges and bond orders, in the DFT code (21 atoms): 194 s on 8 vCPUs (AMD EPYC).", "PBE0-D3(BJ) relaxations and vibrations, in the DFT code, 2 runs (10 to 11 atoms): 28 to 478 s each on 4 vCPUs (AMD EPYC).", "single points in four functionals, with PBE0's charges and bond orders, in the DFT code, 2 runs (10 to 11 atoms): 54 to 171 s each on 4 vCPUs (AMD EPYC).", "CCSD(T) in a triple-zeta basis, and MP2 in a quadruple-zeta one, in the DFT code (21 atoms): 23 s on one H200.", "CCSD(T) in a triple-zeta basis, and MP2 in a quadruple-zeta one, in the DFT code (11 atoms): 223 s on 16 vCPUs (Intel Xeon).", "CCSD(T) in a triple-zeta basis, and MP2 in a quadruple-zeta one, in the DFT code (10 atoms): 66 s on 8 vCPUs (AMD EPYC).", "PBE0-D3(BJ) single points of the two unrelaxed fragments, in the DFT code (11 atoms): 17 s on 8 vCPUs (AMD EPYC)."]}